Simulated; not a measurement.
{"formula": "Rb3Li2AgF9", "space_group": "P-3m1", "property": "relaxed structure and formation energy", "method": {"name": "r²SCAN", "program": "dft", "known_error": "On oxides and halides in our tests, it missed measured formation enthalpies by 0.07 eV per atom and volumes by 1% on average. Its competing phases and elements may have used any of our builds. Put on one zero, their energies agreed within 0.13 meV per atom in nine of ten, but about one magnetic run in fifty ended in another state."}, "notes": ["A learned potential took the relaxation's first steps, and DFT finished it. No distortion of lower symmetry was looked for, except any that an order of spins or orbitals brings, so the crystal may be unstable against one.", "The hull is built from a list of measured and predicted phases of these elements, in the same method. Most of those were relaxed by a learned potential and then loosely by DFT, which in a few left the potential's cell as it was.", "In our tests the cohesive energies of 22 transition metals missed by 0.4 eV per atom on average, and a compound carries its elements' errors in proportion.", "The states at the Fermi level are averaged over about 0.1 eV.", "A label such as Rb1 counts that element's sites, in the structure's order.", "The formation energy is relative to bcc Rb, bcc Li, fcc Ag and F₂ molecules.", "Our list of phases has no other structure of this formula, so none was compared.", "Without a U, r²SCAN can turn an insulating oxide or halide with moments into a metal.", "r²SCAN can give a metal moments that are too large, or that the real one lacks, and can choose the wrong order."], "caution": "Some of these results are doubtful; see the notes after them.", "values": {"formation_energy_eV_per_atom": -2.414, "energy_above_hull_meV_per_atom": 26, "cohesive_energy_eV_per_atom": 3.49, "band_gap_eV": 0.0, "states_at_fermi_level_per_eV_per_atom": 0.43, "unenhanced_sommerfeld_coefficient_mJ_per_K2_per_mol_of_atoms": 1.01, "density_g_per_cm3": 4.08, "volume_Å3_per_atom": 14.89, "magnetic_order": "ferromagnetic", "kind_of_order_is_decided_in_this_method": false, "net_moment_μB_per_formula_unit": 1.0, "dimensions_of_bonding": 3, "is_polar": false, "nearest_neighbours_Å": {"Li–F": 1.84, "Ag–F": 1.99, "Rb–F": 2.89}, "neighbours": {"Rb1": "12 F (6 at 2.94 and 6 at 3.05 Å) [RbF₁₂ cuboctahedron]", "Rb2": "12 F (3 at 2.89, 6 at 2.96 and 3 at 3.08 Å) and 1 Li at 3.05 Å [RbF₁₂ cuboctahedron]", "Li": "6 F (3 at 1.84 and 3 at 2.57 Å) [LiF₆ octahedron, uneven bonds, angles 73 to 106°]", "Ag": "6 F at 1.99 Å [AgF₆ octahedron]", "F1": "2 Li at 1.84 Å (180° apart) and 4 Rb (2 at 2.89 and 2 at 2.94 Å)", "F2": "1 Ag at 1.99 Å, 1 Li at 2.57 Å and 4 Rb (2 at 2.96, 1 at 3.05 and 1 at 3.08 Å)"}, "shortest_distances_of_other_pairs_Å": {"Rb–Ag": 3.67, "Li–Li": 3.68}, "lowest_mixture_of_other_formulas": [{"formula": "Rb2AgF6", "space_group": "C2/m", "share_of_atoms": 0.6, "formation_energy_eV_per_atom": -2.02, "structure_is_from": "OQMD"}, {"formula": "LiF", "space_group": "Fm-3m", "share_of_atoms": 0.267, "formation_energy_eV_per_atom": -3.171, "structure_is_from": "the Materials Project"}, {"formula": "RbF", "space_group": "Fm-3m", "share_of_atoms": 0.133, "formation_energy_eV_per_atom": -2.87, "structure_is_from": "the Materials Project"}], "energy_above_that_mixture_meV_per_atom": 26}, "structure": {"cell": {"a": 5.888, "c": 7.436}, "sites": [["Rb", "1a", 0, 0, 0], ["Rb", "2d", "1/3", "2/3", 0.3141], ["Li", "2d", "1/3", "2/3", 0.9044], ["Ag", "1b", 0, 0, 0.5], ["F", "3e", 0.5, 0, 0], ["F", "6i", 0.1597, 0.8403, 0.653]], "relaxed_in": "r²SCAN", "before_relaxation": {"source": "a calculated one from the Alexandria database", "space_group": "P-3m1", "cell": {"a": 6.034, "c": 7.582}, "sites": [["Rb", "1a", 0, 0, 0], ["Rb", "2d", "1/3", "2/3", 0.3165], ["Li", "2d", "1/3", "2/3", 0.9041], ["Ag", "1b", 0, 0, 0.5], ["F", "3e", 0.5, 0, 0], ["F", "6i", 0.1592, 0.8408, 0.6552]]}}, "notes_on_the_results": {"notes": ["Through its 6 F, Li shares corners with 3 Li (Li–F–Li 180°) and 3 Ag. Through its 6 F, Ag shares corners with 6 Li. That count leaves out Rb.", "The magnetic order is undecided, since the lowest states are too close to rank with confidence.", "The Ag ions lie on a symmetry axis and, by a rough count from the net moment, may have their d level partly filled. Uniform strains that split it led to no clearly lower state, but no run started from a Jahn–Teller distortion that alternates from ion to ion. So r²SCAN could have missed a gap that needs such a distortion, or an order of the orbitals or charges.", "Its Fermi level lies about 0.1 eV below a gap of about 0.5 eV, with 1 hole between them for every 15 atoms."]}, "run_times": {"relaxation_and_ground_state": ["The learned potential PET-MAD, first guess at the structure, which DFT may not use (15 atoms): 9 s on 4 vCPUs (AMD EPYC).", "r²SCAN single point, 8 runs (15 atoms): from 15 s (48 k-points, spin-polarised) to 47 s (72 k-points, spin-polarised, light settings) on 4 vCPUs (Intel Xeon), summing to 4.0 min.", "r²SCAN single point, 7 runs (spin-polarised): from 13 s (30 atoms, 50 k-points, light settings) to 41 s (60 atoms, 48 k-points, light settings) on 16 vCPUs (Intel Xeon), summing to 3.0 min.", "r²SCAN relaxation (15 atoms, 240 k-points, spin-polarised, 6 steps): 20 s on 16 vCPUs (Intel Xeon).", "r²SCAN single point with band energies, 3 runs (15 atoms, 486 k-points, spin-polarised): from 21 s (bands at 58 k-points) to 28 s (bands at 117 k-points) on 16 vCPUs (Intel Xeon), summing to 75 s.", "Together these used 89 vCPU-minutes."]}}